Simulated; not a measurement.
{"formula": "Cu2Cd0.2Zn0.8GeTe4", "space_group": "I-42m", "property": "random alloy", "of": {"alloy": "Cu2Cd1-xZnxGeTe4", "x": 0.8}, "method": {"name": "r²SCAN+rVV10 on a special quasirandom cell of 80 atoms, at 0 K and without the entropy of mixing; the gap is HSE06's without spin–orbit coupling, self-consistent on one k-point, plus what a dense mesh adds in the end members, and with degenerate band edges averaged", "program": "The DFT code, and icet 4.0 for the arrangement", "known_error": "In our tests on 80 compounds of Cu or Ag, HSE06 missed the measured gap by 0.35 eV on average, and was usually too narrow."}, "notes": ["The gap with spin–orbit coupling is HSE06's, less the 0.16 eV that the coupling takes from the end members' gaps in r²SCAN+rVV10, in proportion.", "In our tests two codes' mixing energies differed by up to 1.3 meV per atom, which here would be 0.07 eV in the interaction parameter.", "The cell holds only 2 Cd atoms, so it is a rough stand-in for a random alloy, above all for the bowing.", "The distances are means over each shared site's 4 nearest atoms.", "The formation energy is relative to fcc Cu, hcp Cd, hcp Zn, diamond Ge and trigonal Te.", "Coordinates of k are in the reciprocal axes of the conventional cell."], "structure": {"cell": {"a": 6.025, "c": 11.918}, "sites": [["Cu", "4d", 0, 0.5, 0.25], [{"Cd": 0.2, "Zn": 0.8}, "2a", 0, 0, 0], ["Ge", "2b", 0, 0, 0.5], ["Te", "8i", 0.2461, 0.2461, 0.3664]], "relaxed_in": "r²SCAN+rVV10", "starting_structure": "one between the relaxed Cu2CdGeTe4 and Cu2ZnGeTe4, both begun in the structure of Cu2CdGeTe4, which is a calculated one from the Materials Project"}, "values": {"band_gap_eV": 0.44, "band_gap_with_spin_orbit_eV": 0.28, "gap_type": "indirect", "valence_top_at": "Γ", "conduction_bottom_at": "zone-boundary point k = (0.5, 0.5, 0)", "least_direct_gap_eV": 0.57, "bowing_at_this_x_eV": 0.04, "end_members_gaps_in_this_structure_eV": {"Cu2CdGeTe4": 0.68, "Cu2ZnGeTe4": 0.39}, "mixing_energy_meV_per_atom": 0.6, "interaction_parameter_eV_per_shared_site": 0.03, "formation_energy_eV_per_atom": -0.202, "density_g_per_cm3": 6.02, "volume_Å3_per_atom": 27.04, "volume_above_vegards_law_percent": 0.0, "mean_nearest_neighbour_distances_Å": {"Cd–Te": 2.81, "Zn–Te": 2.66}}, "ground_state": {"method": "r²SCAN+rVV10", "program": "dft", "energy_above_hull_meV_per_atom": 14}, "notes_on_the_results": {"notes": ["Among measured and predicted phases the hull is of Cu3GeTe4 (I-42m), ZnTe (F-43m), GeTe (R-3m) and CdTe (F-43m), and lies 13 meV per atom below the end members in this structure, from which the mixing energy is taken.", "The structure is the supercell's average, in Cu2CdGeTe4's symmetry, and the atoms lie up to 0.14 Å from its sites. A learned potential took the relaxation's first steps, and DFT finished it."]}, "run_times": {"this_property": ["r²SCAN+rVV10 single point, 6 runs (8 atoms): from 6 s (36 k-points, spin-polarised) to 19 s (200 k-points) on 4 vCPUs, summing to 72 s.", "r²SCAN+rVV10 relaxation (8 atoms, 75 k-points, 5 steps): 19 s on 4 vCPUs (Intel Xeon).", "r²SCAN+rVV10 single point with band energies, 4 runs (8 atoms, 5×5×5 k-mesh): from 13 s (bands at 7 k-points) to 24 s (bands at 70 k-points) on 4 vCPUs, summing to 72 s.", "r²SCAN+rVV10+SOC single point with band energies (8 atoms, 75 k-points, bands at 9 k-points): 59 s on 4 vCPUs (Intel Xeon Platinum 8488C).", "r²SCAN+rVV10+SOC single point with density of states (8 atoms, 75 k-points, 600-point k-mesh for the density of states): 3.8 min on 4 vCPUs (Intel Xeon 6975P-C).", "The learned potential PET-MAD, first guess at the structure, which DFT may not use (8 atoms): 11 s on 4 vCPUs (AMD EPYC).", "r²SCAN+rVV10 single point, 7 runs (8 atoms): from 17 s (147 k-points, light settings) to 42 s (432 k-points) on 4 vCPUs (Intel Xeon), summing to 3.3 min.", "r²SCAN+rVV10 relaxation, 2 runs: 9 s (8 atoms, 200 k-points, 5 steps) and 1.7 min (80 atoms, 2×2×2 k-mesh, 4 steps) on 16 vCPUs (Intel Xeon).", "r²SCAN+rVV10 single point with band energies, 3 runs: from 17 s (8 atoms, 200 k-points, bands at 112 k-points) to 25 s (80 atoms, 1 k-point, bands at 2 k-points) on 16 vCPUs, summing to 62 s.", "r²SCAN+rVV10 single point with band energies, 3 runs (8 atoms): from 9 s (10 k-points, bands at 2 k-points) to 30 s (200 k-points, bands at 14 k-points) on 4 vCPUs (Intel Xeon), summing to 49 s.", "The learned potential PET-MAD, relaxations of the shaken end members, with the choice of their supercell (80 atoms): 44 s on 4 vCPUs (AMD EPYC).", "HSE06 single point with band energies, 4 runs (8 atoms, bands at 2 k-points): from 12 s (10 k-points) to 33 s (75 k-points) on 16 vCPUs, summing to 84 s.", "icet and the learned potential PET-MAD, search for a special quasirandom structure, and its relaxation to start DFT from (80 atoms): 41 s on 4 vCPUs (AMD EPYC).", "r²SCAN+rVV10+SOC single point with band energies, 2 runs (8 atoms, 10 k-points, bands at 2 k-points): 21 to 25 s each on 4 vCPUs (Intel Xeon).", "HSE06 single point with unfolded bands (80 atoms, 1 k-point, bands at 2 k-points): 35 min on 32 vCPUs (Intel Xeon).", "Together these used 21 vCPU-hours.", "Of these, the runs added for a random alloy's supercell (methods run: r²SCAN+rVV10, a learned potential, HSE06, r²SCAN+rVV10+SOC) used 20 vCPU-hours.", "A calculation may also rest on runs that weren't added for it.", "Its runs, timed or not, include those on its pure end members."]}}